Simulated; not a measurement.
{"formula": "VFe5Rh6", "space_group": "P2/m", "property": "Bader charges", "method": {"name": "r²SCAN, with Bader's analysis of the density", "program": "our DFT code", "known_error": "In our tests on over 100 crystals, our DFT code's and VASP's mean charges of an element differed by 0.01 e in the median, and by about 0.3 e at most, in perchlorates, where our DFT code's match a calculation with all the electrons."}, "notes": ["Sites are numbered by element in the order of the structure's list, and are given only where an element's atoms differ by 0.05 e or more.", "A Bader charge is not an oxidation state: in a salt it's usually smaller, and in an alloy it also counts how the atoms share the space.", "Our own script averages the atoms' charges, and gives any maximum of the density on a bond between two like atoms of a non-metal or metalloid to those atoms.", "Electrons between the atoms, as in an electride, count as an atom's unless the density has a maximum there.", "The remaining notes are on the crystal's structure and ground state.", "r²SCAN puts the magnetic metals Cr, Fe and Co too low in energy beside many of their compounds, so one that has been made can seem unstable, most of all where that element is among its competing phases.", "r²SCAN can give a metal moments that are too large, or that the real one lacks, and can choose the wrong order."], "caution": "The crystal's structure or ground state is in some doubt; see the notes after the results.", "structure": {"cell": {"a": 4.309, "b": 5.837, "c": 6.609, "beta": 103.88}, "sites": [["V", "1a", 0, 0, 0], ["Fe", "1b", 0, 0.5, 0], ["Fe", "2m", 0.3076, 0, 0.6752], ["Fe", "2n", 0.3081, 0.5, 0.6703], ["Rh", "2j", 0.5, 0.2533, 0], ["Rh", "4o", 0.196, 0.2499, 0.3414]], "relaxed_in": "r²SCAN", "starting_structure": "a calculated one from the Alexandria database"}, "values": {"mean_charges_e": {"V": 1.19, "Fe": 0.64, "Rh": -0.73}, "charges_of_unlike_sites_e": {"Fe1": 0.59, "Fe2": 0.63, "Fe3": 0.68, "Rh1": -0.79, "Rh2": -0.7}, "mean_basin_volumes_Å3": {"V": 9.6, "Fe": 10.4, "Rh": 16.6}}, "ground_state": {"method": "r²SCAN", "program": "our DFT code", "energy_above_hull_meV_per_atom": 46, "magnetic_order": "ferrimagnetic"}, "notes_on_the_results": {"notes": ["The remaining notes are on the crystal's structure and ground state.", "The ground state leaves out spin–orbit coupling, which is strong on Rh, and can change or remove the moments, and with them the order and any gap."]}, "run_times": {"this_property": ["Our DFT code, r²SCAN single point with Bader charges (12 atoms, 540 k-points, spin-polarised): 2.1 min on 16 vCPUs (Intel Xeon)."]}}